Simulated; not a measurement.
{"formula": "NdCoGe2", "space_group": "Cmcm", "property": "electric field gradients and quadrupole couplings", "method": {"name": "r²SCAN", "program": "our DFT code", "known_error": "In our tests on 74 crystals, none a known magnet or with a U, 83 quadrupole couplings lay typically 10% from the measured ones, but small ones can be far off, and in four salts with nearly degenerate d orbitals Fe's Mössbauer splittings were mostly 1.6 to 3 times too large."}, "notes": ["The gradients are for atoms at rest. Vzz is the tensor's principal value of largest size. A coupling is the size of eQVzz/h, for the isotope's tabulated quadrupole moment Q (Stone, IAEA, INDC(NDS)-0833, 2021). A site's number counts its element's sites in the structure's order.", "The gradients are those of the magnetic state, whose order, uneven filling of the orbitals or slight distortion can give a site a gradient or an asymmetry that the structure's symmetry forbids. Where it makes a site's atoms differ, the largest is given. An NQR line leaves out the hyperfine field of that order, which would split it.", "In our tests on five metals of lanthanides with 4f in the core, each relaxed in both codes, our DFT code's and VASP's gradients at atoms other than the lanthanide and Pt differed by up to a quarter, and small ones and their asymmetries by more.", "Any hyperfine field from the 4f moments of Nd is left out.", "The remaining notes are on the crystal's structure and ground state.", "Nd is calculated as trivalent, with its 4f electrons held in the core, so their moment and levels are left out. Its PAW file is pslibrary's, regenerated with an added f projector that was set by agreement with VASP."], "caution": "Some of these results are doubtful; see the notes after them.", "structure": {"cell": {"a": 4.244, "b": 16.642, "c": 4.19}, "sites": [["Nd", "4c", 0, 0.1091, 0.25], ["Co", "4c", 0, 0.3178, 0.25], ["Ge", "4c", 0, 0.4548, 0.25], ["Ge", "4c", 0, 0.7499, 0.25]], "relaxed_in": "r²SCAN", "starting_structure": "a calculated one from the Materials Project"}, "values": {"sites": {"Nd": {"Vzz_1e21_V_per_m2": null}, "Co": {"Vzz_1e21_V_per_m2": -1.22, "asymmetry": 0.62, "Vzz_axis": "along b (towards a neighbouring Ge)", "isotope": "59Co", "quadrupole_coupling_size_MHz": 12.4, "highest_NQR_line_MHz": 2.54}, "Ge1": {"Vzz_1e21_V_per_m2": 8.93, "asymmetry": 0.12, "isotope": "73Ge", "quadrupole_coupling_size_MHz": 42.3, "highest_NQR_line_MHz": 7.05}, "Ge2": {"Vzz_1e21_V_per_m2": -6.54, "asymmetry": 0.39, "isotope": "73Ge", "quadrupole_coupling_size_MHz": 31.0, "highest_NQR_line_MHz": 5.1}}}, "ground_state": {"method": "r²SCAN", "program": "our DFT code", "energy_above_hull_meV_per_atom": 0, "magnetic_order_without_4f_moments": "antiferromagnetic"}, "notes_on_the_results": {"notes": ["In 10²¹ V/m², Vzz comes out as +3.27 (asymmetry 0.65) at Nd. That isn't given as a value, since the 4f electrons are frozen as a round shell, which leaves out their own gradient.", "By Löwdin's projections, Co's d orbitals hold 8.01 electrons, and dxy + dx²−y² − (dxz + dyz)/2 − dz² is −0.04, with z along the axis of Vzz. These counts move charge from anions to cations, so they compare only between sites with like neighbours, and to about 0.03 electron. A positive imbalance makes Vzz more positive, but uneven p orbitals, which aren't counted, often outweigh it.", "At Ge1 and Ge2, a coarser mesh of k-points may change the gradient by up to a quarter, or by 0.04 × 10²¹ V/m² where it is small.", "The remaining notes are on the crystal's structure and ground state.", "Only some starts reach its moments, and DFT often gives such a metal moments that the real one lacks, so this one's may not be real."]}, "run_times": {"this_property": ["Our DFT code, r²SCAN single point with electric field gradients, 2 runs (16 atoms, spin-polarised): 2.6 min (360 k-points) and 4.8 min (672 k-points) on 16 vCPUs (AMD EPYC).", "Our DFT code, r²SCAN single point (16 atoms, 288 k-points, spin-polarised): 2.6 min on 16 vCPUs (AMD EPYC).", "Together these used 2.7 vCPU-hours."]}}